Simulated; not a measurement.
{"film": "amorphous InGaZnO₄", "defect": "one added H", "method": "Plane-wave PAW DFT in VASP 6.6.1, with the potentials In_d, Ga_d_GW, Zn, O and H, at 450 eV, in a periodic amorphous cell of about 72 metal atoms, made self-consistent at the one k-point (¼, ¼, ¼). Each run begins with a rough one in PBEsol, which in a charged cell gives a BRMIX warning, as it starts from neutral atoms. Every run is a single point at a structure that r²SCAN relaxed in our DFT code, in a cell that a learned potential had quenched. A defect's structure is a minimum from a search about one site. It needn't be the lowest there, nor its charge the stable one. The cell has one defect for about 100 O, and a uniform background cancels any charge. Its O are matched to the perfect film's by the least movement, which also names any vacant site, and a distance from the defect is from the nearest of that site and its H. r²SCAN and LAK are meta-GGAs, and HSE06 is a screened hybrid. A quadrupole coupling, as NMR sees it, is C_Q = eQV_zz/h, where V_zz is the largest principal value in size of the electric field gradient at the nucleus, with the atoms at rest and no spin. η is that tensor's asymmetry, from 0 to 1, and near 1 the sign of C_Q means little. Q is 2.85783 for ²H, −25.58 for ¹⁷O, 772 for ¹¹⁵In, 107 for ⁷¹Ga and 122 for ⁶⁷Zn, in mb (Pyykkö, Mol. Phys. 116, 1328, 2018), the last good to 8%. The cores are frozen, so their polarisation is left out. The atoms described are any H, any hydroxyl's O, the nearest metal to any H on metal and, where electrons are trapped, the nearby metal or pair of metals whose spheres gain most s electrons in r²SCAN. Beside an H, those must also match the metals that hold the electrons in our DFT code. If that leaves no O or no metal, the most changed one is added, which is that within 4 Å whose 1s level the defect moves most, up or down. In, Ga and Zn count as bonded to O within 2.65, 2.35 and 2.5 Å, and to H within 2.45, 2.2 and 2.25, and H to O within 1.3.", "film's_making": "The film is modelled by 8 cubic, periodic and stoichiometric cells of 168 atoms, with no surface and no hydrogen of their own. A learned potential cooled each from a melt, at 10 K/ps from 1,900 to 700 K, at no pressure. r²SCAN relaxed the cells to zero pressure, though a cube keeps a shear stress of about 1 GPa, and aged them: it put a vacancy (neutral, and +2) or a proton at each O, or a hydride beside each metal atom, relaxed, undid that and relaxed again, and kept any form that was over 0.04 eV lower with no O–O or metal–metal bond. A wider search can still find lower ones. A sputtered or ALD film isn't made so, and its structure may differ.", "known_errors": "Against PySCF's r²SCAN with all electrons in 11 small molecules, the gradients at In, Ga and Zn were on average 10 to 12% too small with the usual potentials, and 2 to 4% with semicore ones, which free the next s and p shells. With either they were about 4% too small at O, and 3% too large at H. In four cells of amorphous InGaZnO₄, semicore potentials raised In's by 10%, Ga's by 9% and Zn's by 4%. No value here is corrected for that. In five defects' cells with the usual potentials, a cutoff of 600 eV or four k-points moved an element's in r²SCAN by under 1% on average. No larger cell was tried, and no second code has repeated a film.", "lab_check": "Against seven measured couplings of Zn, Ga and O in crystalline oxides and hydroxides, r²SCAN's median miss was 20%, which misses our bar of 15%, LAK's 20% and HSE06's 18%. r²SCAN's were 20 to 26% too small at three Ga, 43% at the one Zn, and up to 17% too large at three O. With semicore potentials, which we tried afterwards, its median miss was 18%. We found none at In or H, or in a film.", "series": "Quadrupole couplings: added H atoms in amorphous InGaZnO₄", "cell": {"name": "cell 5, site 159", "atoms_with_no_defect": "In24 Ga24 Zn24 O96", "side_Å": 12.84, "film's_density_g/cm³": 5.84}, "charge": "−1", "hydrogen_is": "a hydroxyl", "atoms_within_4_Å_of_the_defect_or_described_below,_by_their_numbers_in_this_cell,_xyz_in_Å": "H 168: 0.00 0.00 0.00; O 145: 0.12 -0.35 0.91; O 78: -0.76 0.50 -1.45; Ga 35: -2.14 -0.56 -0.94; Ga 38: 1.68 0.41 1.73; O 101: 2.44 0.68 0.04; Zn 48: -1.37 -0.04 2.19; O 157: -1.56 -2.28 -0.35; O 128: -2.74 0.13 0.63; O 116: 1.45 -2.54 -0.74; Zn 57: -1.54 2.27 -1.39; Zn 64: 0.06 -0.18 -3.08; Zn 68: 2.04 2.04 -1.22; In 0: 2.79 -0.89 -1.34; Ga 40: -0.20 -2.98 -1.44; O 159: 0.43 0.30 3.31; O 160: 1.90 0.51 -2.72; In 3: 1.21 -2.86 1.37; O 111: 2.41 -1.33 2.16; O 100: 0.60 2.82 2.08; O 81: 0.49 3.16 -1.59; O 113: -0.35 -2.14 -3.06; O 73: -1.80 3.37 0.11; Ga 43: -2.55 -2.74 1.15; O 158: -2.20 -1.82 2.70; In 15: 0.17 3.95 0.40; In 18: -0.72 -3.77 3.29", "about_this_form": ["Its H is bonded as at charge +1, and metals nearby trap the two further electrons. Except in Ga-rich films with no In, such forms nearly always lie over their site's form at +1 in HSE06, even with the Fermi level at the conduction edge.", "The film doesn't go back once this defect is undone, so its changes include a lasting rearrangement."], "nuclei": [{"nucleus": "²H of atom 168", "is": "a hydroxyl's H", "neighbours_(and_how_many_O_each_metal_has)": "nearest O at 0.983 and 1.71 Å; its O has Ga at 1.92 Å (5 O), Zn at 1.98 Å (5 O)", "C_Q_MHz": {"r²SCAN": 0.229, "LAK": 0.227, "HSE06": 0.23}, "η": {"r²SCAN": 0.07, "LAK": 0.08, "HSE06": 0.07}}, {"nucleus": "¹⁷O of atom 145", "is": "a hydroxyl's O", "neighbours_(and_how_many_O_each_metal_has)": "Ga at 1.92 Å (5 O), Zn at 1.98 Å (5 O); H at 0.983 Å", "from_the_defect_Å": 0.98, "in_the_perfect_film": "In at 2.04 Å (4 O), Zn at 2.08 Å (5 O), In at 2.10 Å (6 O)", "moved_from_there_Å": 3.46, "in_the_perfect_film_in_r²SCAN": {"C_Q_MHz": 3.83, "η": 0.42}, "C_Q_MHz": {"r²SCAN": -5.06, "LAK": -5.3, "HSE06": -5.13}, "η": {"r²SCAN": 0.54, "LAK": 0.46, "HSE06": 0.57}}, {"nucleus": "¹¹⁵In of atom 3", "is": "a metal with a share of the trapped electrons", "neighbours": "O at 2.10, 2.14 and 2.15 Å; nearest metal In at 2.87 Å", "from_the_defect_Å": 3.4, "in_the_perfect_film": "O at 2.03, 2.04, 2.04 and 2.09 Å; nearest metal Ga at 3.24 Å", "moved_from_there_Å": 0.47, "s_electrons_gained_in_r²SCAN": 0.11, "in_the_perfect_film_in_r²SCAN": {"C_Q_MHz": 226, "η": 0.76}, "C_Q_MHz": {"r²SCAN": -214, "LAK": -233, "HSE06": -228}, "η": {"r²SCAN": 0.38, "LAK": 0.33, "HSE06": 0.37}}, {"nucleus": "¹¹⁵In of atom 18", "is": "a metal with a share of the trapped electrons", "neighbours": "O at 2.13, 2.15, 2.24, 2.31 and 2.52 Å; nearest metal In at 2.87 Å", "from_the_defect_Å": 5.05, "in_the_perfect_film": "O at 2.10, 2.10, 2.12, 2.21, 2.29 and 2.40 Å; nearest metal Ga at 2.90 Å", "moved_from_there_Å": 0.21, "s_electrons_gained_in_r²SCAN": 0.09, "in_the_perfect_film_in_r²SCAN": {"C_Q_MHz": -231, "η": 0.43}, "C_Q_MHz": {"r²SCAN": -253, "LAK": -266, "HSE06": -272}, "η": {"r²SCAN": 0.28, "LAK": 0.26, "HSE06": 0.27}}], "other_atoms_within_4_Å": {"columns": "the atom (and its neighbours), its distance from the defect in Å, C_Q in MHz in the perfect film in r²SCAN, the same here in r²SCAN, LAK and HSE06, and η here in r²SCAN", "rows": ["O 78 (GaZn2) 1.71 4.03 3.19 3.02 3.33 0.20", "Ga 35 (4 O) 2.40 19.0 19.8 19.8 20.5 0.12", "Ga 38 (5 O, was 4 O) 2.45 21.7 21.0 21.2 21.6 0.13", "O 101 (InGaZn) 2.53 5.50 5.09 4.77 5.29 0.38", "Zn 48 (5 O, was 4 O) 2.58 24.2 12.7 12.8 12.7 0.70", "O 157 (Ga3) 2.78 5.68 6.24 5.92 6.39 0.40", "O 128 (InGaZn) 2.82 3.95 3.99 3.75 4.13 0.98", "O 116 (In2Ga) 3.02 4.97 5.33 4.94 5.57 0.56", "Zn 57 (4 O) 3.07 33.4 33.2 33.9 33.6 0.75", "Zn 64 (4 O) 3.09 -8.3 -8.6 -8.8 -8.9 0.23", "Zn 68 (4 O) 3.13 24.2 26.6 27.0 27.1 0.70", "In 0 (6 O) 3.22 151 162 160 169 0.92", "Ga 40 (4 O) 3.32 8.8 14.4 14.4 15.0 0.03", "O 159 (Ga2Zn2, was Ga2Zn) 3.35 5.21 -3.41 -3.29 -3.47 0.60", "O 160 (In2Zn2) 3.35 -3.28 -3.68 -3.50 -3.86 0.82", "O 111 (In2Ga) 3.50 6.13 5.05 4.74 5.27 0.36", "O 100 (InGaZn) 3.55 3.11 -2.96 -2.72 -3.13 0.99", "O 81 (InZn3) 3.57 3.47 3.32 3.09 3.46 0.85", "O 113 (GaZn3) 3.75 -2.28 -2.49 -2.41 -2.59 0.52", "O 73 (InZn2) 3.82 2.75 3.06 2.80 3.22 0.30", "Ga 43 (4 O) 3.91 -11.7 -15.0 -14.9 -15.4 0.58", "O 158 (In2GaZn) 3.93 -1.85 2.90 2.83 3.00 0.71", "In 15 (5 O) 3.97 189 162 159 172 0.09"]}, "run_times": ["r²SCAN ground state, with core levels and field gradients, in VASP, 2 runs (168 to 169 atoms): 502 to 1,001 s each on 16 vCPUs (AMD EPYC).", "LAK ground state, with core levels and field gradients, in VASP (169 atoms): 1,072 s on 16 vCPUs (AMD EPYC).", "HSE06 ground state, with core levels and field gradients, in VASP (169 atoms): 3,067 s on 16 vCPUs (Intel Xeon)."]}